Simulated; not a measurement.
{"formula": "LaCo2CmO6", "space_group": "Pmc2_1", "property": "magnetic ground state among collinear orders", "method": {"name": "r²SCAN+U (U = 2.3 eV on Co)", "program": "dft", "known_error": "On oxides and halides with a U in our tests, it told rightly whether a magnet has a net moment or is an antiferromagnet in 158 of 184, missed measured ordered moments by 0.3 μB on average, and gave an order to 10 of 11 that really have none."}, "notes": ["The moments are spins alone, and a site's is that within a sphere whose radius is about 0.4 of its atom's shortest bond.", "A label such as O1 counts that element's sites, in the structure's order.", "The values with spin–orbit coupling rest on a further run, with no atom moved and the spins started along c. All the others leave it out.", "Nearly all the compounds of Cm from which the hull is built are copies of like elements' compounds, so a missing competing phase is likelier than usual.", "In our tests on oxides, the gap in r²SCAN with a U missed measured ones by 0.5 eV on average, and was about as often too wide as too narrow.", "With spin–orbit coupling a gap in r²SCAN+U is usually too narrow, so it needn't be nearer the real one than the gap without."], "caution": "Some of these results are doubtful; see the notes after them.", "structure": {"cell": {"a": 7.602, "b": 5.393, "c": 5.387}, "sites": [["La", "2a", 0, 0.2446, 0], ["Co", "4c", 0.2529, 0.2488, 0.4729], ["Cm", "2b", 0.5, 0.2574, 0.9358], ["O", "2a", 0, 0.3119, 0.4696], ["O", "2b", 0.5, 0.1746, 0.4876], ["O", "4c", 0.2181, 0.0306, 0.7548], ["O", "4c", 0.2921, 0.4712, 0.1943]], "relaxed_in": "r²SCAN+U (U = 2.3 eV on Co)", "starting_structure": "a guess, made by putting other elements into another crystal's structure, with its cell estimated from like compounds, by learned potentials and a fit to DFT's volumes"}, "values": {"magnetic_order": "antiferromagnetic", "kind_of_order_is_decided_in_this_method": true, "net_moment_μB_per_formula_unit": 0.0, "site_moments_μB": {"Co": 0.1, "Cm": [6.4, -6.4], "O1": -0.03, "O2": -0.04, "O3": -0.04, "O4": -0.03}, "with_spin_orbit": {"sizes_of_spin_moments_μB": {"Cm": 6.22}}, "without_it_on_the_same_k_points": {"sizes_of_spin_moments_μB": {"Cm": 6.41}}, "list_of_orders": [{"order": "spins opposed in all of the Cm–Cm pairs at 3.76 Å, none of the bridged Cm–Cm pairs at 5.39 Å, none of the other Cm–Cm pairs at 5.39 Å and all of the Cm–Cm pairs at 7.60 Å", "energy_meV_per_magnetic_atom": -2.9}, {"order": "the ground state's order (spins opposed in all of the Cm–Cm pairs at 3.76 Å, none of the bridged Cm–Cm pairs at 5.39 Å, none of the other Cm–Cm pairs at 5.39 Å and none of the Cm–Cm pairs at 7.60 Å)", "energy_meV_per_magnetic_atom": -2.8}, {"order": "parallel spins", "energy_meV_per_magnetic_atom": 0}, {"order": "spins opposed in half of the Cm–Cm pairs at 3.76 Å, all of the bridged Cm–Cm pairs at 5.39 Å, all of the other Cm–Cm pairs at 5.39 Å and all of the Cm–Cm pairs at 7.60 Å", "energy_meV_per_magnetic_atom": 1.4}]}, "ground_state": {"method": "r²SCAN+U", "program": "dft", "energy_above_hull_meV_per_atom": 19}, "notes_on_the_results": {"notes": ["By their coarse meshes of k-points, the list's energies can be several meV off.", "Spins are opposed in all of the Cm–Cm pairs at 3.76 Å and in all at 3.87 Å. The spins form alternating (001) layers, 2.7 Å apart. The pairs that O bridges at over 140° are Cm–O–Cm at 5.39 Å (161°), all parallel.", "This is the lowest state found from 18 collinear starts. The list's distances and energies, per Cm, are from rougher runs with fewer k-points, on the structure relaxed from parallel spins. With the full k-points, and relaxed only where that promised a gain, this state lies 3.0 meV per Cm below parallel spins. Relaxing this order promised next to no gain, so its structure is the one to which the parallel start relaxed. The list leaves out further states, from +1.5 up.", "A run that starts from free atoms' orbitals, with high parallel spins, ends instead in a metal. Before DFT's relaxation, which may have begun from a structure that a learned potential had relaxed, that lies 22 meV per atom above the lowest state that a search of the orbitals finds."]}}